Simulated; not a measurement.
{"formula": "La2HfO5", "space_group": "Pnma", "property": "Bader charges", "method": {"name": "r²SCAN, with Bader's analysis of the density", "program": "our DFT code", "known_error": "In our tests on over 100 crystals, our DFT code's and VASP's mean charges of an element differed by 0.01 e in the median, and by about 0.3 e at most, in perchlorates, where our DFT code's match a calculation with all the electrons."}, "notes": ["A Bader charge is not an oxidation state: in a salt it's usually smaller, and in an alloy it also counts how the atoms share the space.", "Our own script averages the atoms' charges, and gives any maximum of the density on a bond between two like atoms of a non-metal or metalloid to those atoms.", "The values leave out spin–orbit coupling.", "The remaining notes are on the crystal's structure and ground state.", "The gap in r²SCAN is typically 20 to 30% too narrow, by our tests."], "caution": "The crystal's structure or ground state is in some doubt; see the notes after the results.", "structure": {"cell": {"a": 7.744, "b": 3.899, "c": 16.476}, "sites": [["La", "4c", 0.1156, 0.25, 0.083], ["La", "4c", 0.1339, 0.25, 0.7433], ["Hf", "4c", 0.1211, 0.25, 0.4291], ["O", "4c", 0.2834, 0.25, 0.3322], ["O", "4c", 0.3486, 0.25, 0.498], ["O", "4c", 0.3942, 0.25, 0.6733], ["O", "4c", 0.4097, 0.25, 0.9657], ["O", "4c", 0.4112, 0.25, 0.151]], "relaxed_in": "r²SCAN", "starting_structure": "a calculated one from the Alexandria database"}, "values": {"mean_charges_e": {"La": 2.15, "Hf": 2.68, "O": -1.39}, "mean_basin_volumes_Å3": {"La": 18.9, "Hf": 10.5, "O": 15.2}}, "ground_state": {"method": "r²SCAN", "program": "our DFT code", "energy_above_hull_meV_per_atom": 27, "magnetic_order": "none"}, "notes_on_the_results": {"notes": ["The remaining notes are on the crystal's structure and ground state.", "Learned potentials relaxed some other structures of this formula and put them higher, and DFT didn't calculate them, so one may still be lower."]}, "run_times": {"this_property": ["Our DFT code, r²SCAN single point with Bader charges (32 atoms, 80 k-points): 29 s on 16 vCPUs (AMD EPYC)."]}}